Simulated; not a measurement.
{"formula": "Pr4SmN5", "space_group": "I4", "property": "effective masses", "method": {"name": "r²SCAN without spin–orbit coupling or phonons, as the bare bands' conductivity masses, averaged over each edge's carriers at 300 K", "program": "Our DFT code and BoltzTraP2 26.3.1"}, "notes": ["A carrier's mass is the harmonic mean over directions.", "The distance to the next band is the least at one k-point, among the states within 0.1 eV of the edge.", "Real 4f levels, which are left out, can lie within the gap, and then take the place of a band edge.", "Coordinates of k are in the reciprocal axes of the conventional cell.", "The remaining notes are on the crystal's structure and ground state.", "Pr and Sm are calculated as trivalent, with their 4f electrons held in the core, so those moments and levels are left out. Their PAW files are pslibrary's, regenerated with an added f projector that was set by agreement with VASP.", "Sm's empty 4f level may really lie below the conduction band, and narrow the gap."], "caution": "Some of these results are doubtful; see the notes after them.", "structure": {"cell": {"a": 8.171, "c": 5.227}, "sites": [["Pr", "8c", 0.1006, 0.2992, 0], ["Sm", "2a", 0, 0, 0.4965], ["N", "2a", 0, 0, 0.0303], ["N", "8c", 0.0983, 0.2955, 0.5193]], "relaxed_in": "r²SCAN", "starting_structure": "a calculated one from the Alexandria database"}, "values": {"electron_mass_mₑ": 0.12, "electron_masses_by_direction_mₑ": {"in the ab plane": 0.079, "along c": 1.4}, "electron_density_of_states_mass_mₑ": 0.18, "effective_density_of_conduction_states_at_300_K_per_cm3": 1.9e+18, "conduction_bottom_at": "zone-boundary point k = (1, 0, 0)", "distance_to_the_next_conduction_band_eV": 1.28, "hole_mass_mₑ": 0.49, "hole_masses_by_direction_mₑ": {"in the ab plane": 0.48, "along c": 0.5}, "hole_density_of_states_mass_mₑ": 2.0, "effective_density_of_valence_states_at_300_K_per_cm3": 7.1e+19, "valence_top_at": "zone-boundary point k = (1, 0, 0)", "distance_to_the_next_valence_band_eV": 0.0}, "ground_state": {"method": "r²SCAN", "program": "our DFT code", "energy_above_hull_meV_per_atom": 5, "magnetic_order_without_4f_moments": "none"}, "notes_on_the_results": {"notes": ["Two bands meet at the valence top, to within 5 meV.", "The gap of these bands, 0.21 eV, is well under HSE06's, 0.68, so a light band's mass is probably too light.", "The remaining notes are on the crystal's structure and ground state.", "In r²SCAN, a gap as narrow as this crystal's is often half the real one, or less."], "on_the_method": {"known_error": "These bands' gap is far from HSE06's, which our tests don't cover, and a light band's mass can then be off by a factor of two or more."}}, "run_times": {"this_property": ["Our DFT code, r²SCAN single point with band energies (10 atoms, 160 k-points, bands at 50 k-points): 15 s on 4 vCPUs (Intel Xeon).", "Our DFT code, r²SCAN single point with band energies, 5 runs (10 atoms, 160 k-points): from 18 s (bands at 262 k-points) to 29 s (bands at 320 k-points) on 16 vCPUs (Intel Xeon), summing to 1.9 min.", "BoltzTraP2, band interpolation and Boltzmann transport (10 atoms, 5 bands, 787 irreducible k-points): 32 s on 4 vCPUs (AMD EPYC).", "Together these used 34 vCPU-minutes."]}}